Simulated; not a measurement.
{"material": "amorphous La₁O₁.₂₉N₀.₁₄ on GaN", "family": "amorphous insulators on GaN and silicon carbide", "design": {"channel": "GaN", "host": "La", "guest": null, "share": 0.3, "nitrogen": 0.1}, "what": "band alignment of amorphous La₁O₁.₂₉N₀.₁₄ on GaN(0001)", "method": "The line-up is the mean of the stacks that pass their tests, in r²SCAN, and the insulator's edges are the median of 3 vibrating cells in dielectric-dependent PBE0. All were quenched with the learned potential PET-MAD. The channel's edges are HSE06's, with spin–orbit coupling. The code is our DFT code, but for the channel's lattice and spin–orbit shift and the permittivity, which are VASP's. The interfaces are abrupt, with no interlayer. A stack has a gap if r²SCAN gives it over 0.3 eV at its one k-point. The others are averaged in, and the barriers are unsound if they are the majority. VASP is version 6.6.1, in our patched build r9 for the channel, and its unpatched build for the permittivity. Stacks and cells of the glass are tested by their structures, with limits of our own, and those that fail are left out of the means. A stack fails if no chain of bonds leads through its insulator, if it holds a molecule of N₂, or if it partly crystallised. A cell of the glass fails for either of the last two reasons, and also counts as partly crystallised if neighbouring cations' bond-order vectors q₆ overlap by over 0.5 on average. One with a bond between two anions is also run in r²SCAN on 2×2×2 k-points, and fails unless it has a gap of at least 0.5 eV there. Any that fail several tests are counted under only one. The method's own check against measurements was made without these tests. Here fewer than three stacks passed, which is too few for a mean. The optical permittivity is from r²SCAN in VASP.", "check_against_measurements": {"summary": "Barriers for holes were compared with 18 photoemission values from three groups, mostly of simple oxides on GaN. A change of insulator within one group's values was 0.63 eV off, against 1.03 eV for predicting no change, but among the metal oxides alone it was hardly better than predicting no change. Barriers for electrons failed the same check (1.6 eV off, no better than no change), and oxynitrides, the interface's own dipole and the other properties are unchecked.", "properties": {"barrier for holes": {"bar": "missed, with an error in a change of 0.63 eV, where 0.5 was allowed and predicting no change gives 1.03", "least_change_taken_as_resolved": "0.65 eV"}}, "failed": {"barrier for electrons": "an error in a change of 1.63 eV, against a bar of 0.50 and 1.60 for predicting no change"}}, "known_limit": "Against 12 measured cases on GaN and SiC, ten of this method's conduction edges were within about 0.8 eV, as often high as low. MgO's was about 3 eV too low, and that of an oxide of Al and Ti 1.5 eV too high. So a change in the barrier for electrons between insulators was no better than predicting none.", "caveats": ["By our own rule, a cell is partly crystallised if its cations' strongest Bragg peak is over half a perfect crystal's. Glassy ones have 0.15 to 0.4 of it, and some lie between.", "The hybrid's gaps of these glasses can miss those of real films by about 2 eV either way. Silica's is 9.9 eV against a measured 8.9 (Afanas'ev and Stesmans, 2000), and MgO's barriers on GaN are 2.3 eV for holes and 0.1 for electrons, against a measured 1.2 and 2.8 (Supardan and colleagues, 2019)."], "percent_of_stacks_with_a_gap": null, "channel_gap_ev": 3.154, "values": {"electron_barrier_ev": null, "hole_barrier_ev": null, "insulator_gap_ev": 3.956, "density_g_cm3": 6.175, "optical_permittivity": 4.587}, "standard_errors_of_sampling": {"electron_barrier_ev": null, "hole_barrier_ev": null, "insulator_gap_ev": 0.066, "density_g_cm3": 0.151, "optical_permittivity": 0.095}, "tests_of_the_structures": {"stacks": {"calculated": 10, "passed": 2, "partly_crystallised": 8}, "cells_of_the_glass": {"calculated": 6, "passed": 3, "partly_crystallised": 3}}, "definitions": "The barrier for holes is the channel's valence edge less the insulator's, and that for electrons is the insulator's conduction edge less the channel's. By our own rule, the glass's valence edge passes over one filled level for every 20 anions, which in oxides usually puts it 0.2 to 0.7 eV under the highest, and with nitrogen can put it further. Its conduction edge passes over up to as many empty levels that are spread over fewer than ten atoms.", "notes_on_the_results": {"why_null": "Values of percent_of_stacks_with_a_gap, electron_barrier_ev and hole_barrier_ev that aren't known to be sound are left out."}, "run_times": ["r²SCAN and HSE06 on the channel's crystal in our DFT code (4 atoms): 11 s on 16 vCPUs (Intel Xeon).", "melt, quench and vibrations of the glass with PET-MAD, 6 runs (90 atoms): 1,530 to 3,086 s each on 4 vCPUs (AMD EPYC).", "r²SCAN relaxation of the glass in our DFT code, 6 runs (90 atoms): 169 to 448 s each on 16 vCPUs (AMD EPYC, Intel Xeon).", "levels of the glass in our DFT code, once with HSE06 and twice with dielectric-dependent PBE0, 6 runs (90 atoms): 265 to 980 s each on 16 vCPUs (AMD EPYC, Intel Xeon).", "melt and quench of the insulator on the channel with PET-MAD, 10 runs (274 atoms): 891 to 1,240 s each on 16 vCPUs (Intel Xeon).", "r²SCAN relaxation of the stack in our DFT code, 10 runs (364 atoms): 626 to 1,572 s each on 16 vCPUs (Intel Xeon)."]}